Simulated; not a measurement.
{"formula": "Ti4Ta2In", "space_group": "C2/m", "property": "electric field gradients and quadrupole couplings", "method": {"name": "r²SCAN", "program": "dft", "known_error": "In our tests on 74 crystals, none a known magnet or with a U, 83 quadrupole couplings lay typically 10% from the measured ones, but small ones can be far off, and in four salts with nearly degenerate d orbitals Fe's Mössbauer splittings were mostly 1.6 to 3 times too large."}, "notes": ["The gradients are for atoms at rest. Vzz is the tensor's principal value of largest size. A coupling is the size of eQVzz/h, for the isotope's tabulated quadrupole moment Q (Stone, IAEA, INDC(NDS)-0833, 2021). A site's number counts its element's sites in the structure's order.", "Spin–orbit coupling is left out, which can move the gradients at and beside Ta and In. In our tests it moved some heavy elements' by next to nothing, and Bi's in Bi₂Se₃ by over half.", "The gradients are those of the magnetic state, whose order, uneven filling of the orbitals or slight distortion can give a site a gradient or an asymmetry that the structure's symmetry forbids. Where it makes a site's atoms differ, the largest is given. An NQR line leaves out the hyperfine field of that order, which would split it.", "The remaining notes are on the crystal's structure and ground state.", "r²SCAN can give a metal moments that are too large, or that the real one lacks, and can choose the wrong order."], "caution": "Some of these results are doubtful; see the notes after them.", "values": {"sites": {"Ti1": {"Vzz_1e21_V_per_m2": 2.47, "asymmetry": 0.86, "isotope": "49Ti", "quadrupole_coupling_size_MHz": 14.8, "highest_NQR_line_MHz": 2.91}, "Ti2": {"Vzz_1e21_V_per_m2": 2.24, "asymmetry": 0.73, "isotope": "49Ti", "quadrupole_coupling_size_MHz": 13.4, "highest_NQR_line_MHz": 2.7}, "Ta": {"Vzz_1e21_V_per_m2": -6.2, "asymmetry": 0.84, "isotope": "181Ta", "quadrupole_coupling_size_MHz": 475, "highest_NQR_line_MHz": 94.0}, "In": {"Vzz_1e21_V_per_m2": 11.2, "asymmetry": 0.16, "Vzz_axis": "along c (towards a neighbouring In)", "isotope": "115In", "quadrupole_coupling_size_MHz": 210, "highest_NQR_line_MHz": 34.9}}}, "structure": {"cell": {"a": 18.985, "b": 4.702, "c": 2.869, "beta": 95.05}, "sites": [["Ti", "4i", 0.1473, 0, 0.4337], ["Ti", "4i", 0.4247, 0, 0.3404], ["Ta", "4i", 0.2859, 0, 0.8594], ["In", "2a", 0, 0, 0]], "relaxed_in": "r²SCAN", "starting_structure": "a calculated one from the Alexandria database"}, "ground_state": {"method": "r²SCAN", "program": "dft", "energy_above_hull_meV_per_atom": 52, "magnetic_order": "ferromagnetic"}, "notes_on_the_results": {"notes": ["By Löwdin's projections, In's p orbital along the axis of Vzz holds 0.77 electrons, and the two across it 1.04 each on average. These counts move charge from anions to cations, so they compare only between sites with like neighbours, and to about 0.03 electron. In our tests such counts followed large changes of a gradient, but not always those of about 10%.", "At Ti1, Ti2 and Ta, a coarser mesh of k-points may change the gradient by up to a quarter, or by 0.04 × 10²¹ V/m² where it is small.", "Where the asymmetry is near 1, Vzz's sign and axis say little."]}, "run_times": {"this_property": ["r²SCAN single point with electric field gradients, 2 runs (7 atoms, spin-polarised): 79 s (1,584 k-points) and 3.0 min (3,168 k-points) on 16 vCPUs (AMD EPYC).", "r²SCAN single point (7 atoms, 784 k-points, spin-polarised): 52 s on 16 vCPUs (AMD EPYC).", "Together these used 82 vCPU-minutes."]}}